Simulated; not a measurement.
{"formula": "YHfRu2", "space_group": "P4/mmm", "property": "Mössbauer parameters", "of": {"nucleus": "99Ru"}, "method": {"name": "r²SCAN", "program": "dft", "known_error": "In our tests its isomer shifts missed 11 measured ones by 0.06 mm/s on average, of a range of 1.9."}, "notes": ["The parameters are for atoms at rest. Velocities are for the γ ray of 89.4 keV. The coupling is eQVzz, for the excited level's tabulated quadrupole moment Q of +231 mb (Stone, IAEA, INDC(NDS)-0833, 2021).", "The isomer shift is against Ru metal, from the density at the nucleus by a straight line that is fitted to the measured shifts of 11 sites. Four of those are complex ions, which we calculated in salts of our own choice. We haven't compared this nucleus's calculated couplings with measured ones.", "Spin–orbit coupling is left out, which can move the gradients at and beside Hf. In our tests it moved some heavy elements' by next to nothing, and Bi's in Bi₂Se₃ by over half.", "Where the asymmetry is near 1, the signs and Vzz's axis say little."], "caution": "The crystal's structure or ground state is in some doubt; see the notes after the results.", "values": {"sites": {"Ru": {"isomer_shift_mm_per_s": -0.16, "quadrupole_coupling_mm_per_s": 0.15, "Vzz_1e21_V_per_m2": 1.93, "asymmetry": 0.91, "Vzz_axis": "at right angles to c"}}}, "structure": {"cell": {"a": 4.68, "c": 3.29}, "sites": [["Y", "1a", 0, 0, 0], ["Hf", "1c", 0.5, 0.5, 0], ["Ru", "2e", 0, 0.5, 0.5]], "relaxed_in": "r²SCAN", "starting_structure": "a calculated one from the Alexandria database"}, "ground_state": {"method": "r²SCAN", "program": "dft", "energy_above_hull_meV_per_atom": 60, "magnetic_order": "none"}, "notes_on_the_results": {"notes": ["By Löwdin's projections, Ru's d orbitals hold 7.49 electrons, and dxy + dx²−y² − (dxz + dyz)/2 − dz² is −0.08, with z along the axis of Vzz. These counts move charge from anions to cations, so they compare only between sites with like neighbours, and to about 0.03 electron. A positive imbalance makes Vzz more positive, but uneven p orbitals, which aren't counted, often outweigh it.", "The remaining notes are on the crystal's structure and ground state.", "Another structure of this formula, one from Alexandria in space group P4/mmm too but with its atoms arranged differently, lies 54 meV per atom below the crystal."]}, "run_times": {"this_property": ["r²SCAN single point with electric field gradients (4 atoms, 13,872 k-points): 29 s on 16 vCPUs (Intel Xeon).", "r²SCAN single point with electric field gradients (4 atoms, 5,408 k-points): 44 s on 4 vCPUs (Intel Xeon).", "r²SCAN single point (4 atoms, 2,744 k-points): 41 s on 4 vCPUs (Intel Xeon).", "Together these used 13 vCPU-minutes."]}}